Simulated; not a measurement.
{"material": "Ta(110) on LiYF₄(112) (scheelite structure)", "family": "metal films on oxides and halides", "design": {"metal": "Ta(110)", "substrate": "LiYF4(112)"}, "interface": "Ta(110) on LiYF₄(112) (scheelite structure)", "metal_structure": "bcc", "model": "A clean film on a clean face, at 0 K. It is strained to a common cell with at least six of its atoms to a layer, and never to a smaller one or a multiple of that, even where the two lattices match, so it usually meets the face at many different sites. The work of adhesion is the work to part them, or twice the metal's surface energy if that is less. The contact angle follows from it by the Young–Dupré equation.", "method": "r²SCAN+rVV10 with PAW at 450 eV, in the DFT code. The learned potential PET-MAD searched for the face's reconstruction and the film's placing, and DFT relaxed the lowest that it found, with the ceramic's lower half held and the film's outer layers rigid. There is no dipole correction. Each material's crystal and surface energy, and an insulator's band edges, were calculated once beforehand, and aren't among this design's timed runs.", "check_against_measurements": {"summary": "The work of adhesion was compared with published wetting, mostly read at second hand (Harding 1970, Ogino 1973, Li 1992, Gladkikh 2015, and others). Nearly all is of liquid drops, whose works were divided by 0.78, the median ratio of the liquids' measured tensions to the calculated surface energies. On 46 pairs, changes were 0.73 J/m² off, against 0.84 for predicting none, but changes of substrate alone were no better than predicting none, and Fe, Co and Ni on silica came out about 1 J/m² too low. So the least change is supported only for a change of metal. A single contact angle, fitted to all pairs, does better, at 0.60. Pairs that reacted in the laboratory were left out, though some are allowed here, such as Ti on MgO. The angle was not scored, and the height and the barrier are unchecked. Three pairs that were found later, on Y₂O₃ and BaTiO₃, were missed by 0.4 to 0.6 J/m², and leave those figures nearly as they are. Only 16 of the listed crystals were compared, so the rest are unchecked, as are films of Sb, Bi and compounds.", "properties": {"work of adhesion": {"bar": "missed, with an error in a change of 0.73 J/m² where at most 0.45 was allowed, and 73% of signs right where 80% were needed", "least_change_taken_as_resolved": "0.8 J/m²"}}, "failed": {"a work of adhesion's change between two substrates": "an error in a change of 0.68 J/m², against a bar of 0.45 and 0.60 for predicting no change"}}, "work_of_adhesion_J_per_m2": 0.82, "work_to_part_J_per_m2": 0.82, "work_to_part_before_sides_relax_J_per_m2": 1.44, "work_to_part_by_PET_MAD_J_per_m2": 0.69, "contact_angle_degrees": 135, "metal_surface_energy_J_per_m2": 2.86, "ceramic_surface_energy_mean_of_both_faces_J_per_m2": 0.75, "first_layer_above_highest_ceramic_atom_angstrom": 2.02, "first_layer_to_nearest_ceramic_atom": {"Ta–F": {"least_angstrom": 2.13, "mean_angstrom": 2.84}, "Ta–Li": {"least_angstrom": 3.29, "mean_angstrom": 3.86}, "Ta–Y": {"least_angstrom": 3.43, "mean_angstrom": 3.85}}, "in_the_top_angstrom_of_a_cell_of_the_bare_face": "4 F", "area_angstrom2": 93.8, "film_principal_strains": [0.0387, -0.0195], "angle_as_laid_between_film_shortest_in_plane_bond_and_face_shortest_repeat_degrees": 56.3, "k_mesh": [4, 2, 1], "electron_barrier_with_HSE06_edges_eV": 3.54, "ceramic_HSE06_gap_on_its_mesh_eV": 10.41, "barrier_range_over_the_middle_atoms_eV": 0.64, "barrier_definition": "The bulk's HSE06 conduction edge, lined up on the electrostatic potential at the slab's middle atoms, less the slab's r²SCAN+rVV10 Fermi level. The range is the span of those atoms' line-ups. That span is between single sites of a thin, relaxed slab, and isn't the mean's error. In 173 test designs the innermost atoms alone moved the mean by at most about 0.25 eV.", "bulk_HSE06_and_r2SCAN_edges_seconds_on_16_CPUs": 134, "crystals": ["LiYF₄ is indexed in I41/a, with a = 5.135 Å, c = 10.692 Å, as DFT relaxed it. It started from the Crystallography Open Database's entry 2001129, which PET-MAD relaxed first."], "structure_relaxed_by_PET_MAD": {"cell_angstrom": [[0.0, 6.462, 0.0], [-14.523, 0.0, 0.0], [0.0, 0.0, 28.491]], "elements": ["F", "F", "F", "F", "F", "F", "F", "F", "Li", "Li", "Li", "Li", "Y", "Y", "Y", "Y", "F", "F", "F", "F", "F", "F", "F", "F", "F", "F", "F", "F", "F", "F", "F", "F", "Li", "Li", "Li", "Li", "Y", "Y", "Y", "Y", "F", "F", "F", "F", "F", "F", "F", "F", "F", "F", "F", "F", "F", "F", "F", "F", "Li", "Li", "Li", "Li", "Y", "Y", "Y", "Y", "F", "F", "F", "F", "F", "F", "F", "F", "Ta", "Ta", "Ta", "Ta", "Ta", "Ta", "Ta", "Ta", "Ta", "Ta", "Ta", "Ta", "Ta", "Ta", "Ta", "Ta", "Ta", "Ta", "Ta", "Ta", "Ta", "Ta", "Ta", "Ta", "Ta", "Ta", "Ta", "Ta", "Ta", "Ta", "Ta", "Ta", "Ta", "Ta", "Ta", "Ta", "Ta", "Ta", "Ta", "Ta", "Ta", "Ta", "Ta", "Ta", "Ta", "Ta", "Ta", "Ta"], "positions_angstrom": [[-1.198, 0.809, 5.5], [-8.459, 0.809, 5.5], [-5.635, 1.029, 5.938], [-12.896, 1.029, 5.938], [-3.721, 5.167, 5.834], [-10.982, 5.167, 5.834], [-7.106, 4.51, 6.214], [-14.367, 4.51, 6.214], [-5.363, 5.692, 6.499], [-12.624, 5.692, 6.499], [-3.734, 2.269, 6.659], [-10.995, 2.269, 6.659], [-1.832, 5.529, 6.69], [-9.093, 5.529, 6.69], [-14.495, 2.245, 6.705], [-7.234, 2.245, 6.705], [-2.033, 3.228, 6.669], [-9.295, 3.228, 6.669], [-5.236, 2.961, 7.533], [-12.498, 2.961, 7.533], [-3.098, 0.779, 7.56], [-10.359, 0.779, 7.56], [-0.351, 0.409, 7.892], [-7.612, 0.409, 7.892], [-5.026, 5.452, 8.483], [-12.287, 5.452, 8.483], [-2.23, 5.169, 8.842], [-9.491, 5.169, 8.842], [-0.229, 3.07, 8.804], [-7.491, 3.07, 8.804], [-3.422, 2.619, 9.544], [-10.683, 2.619, 9.544], [-1.815, 3.574, 9.684], [-9.077, 3.574, 9.684], [0.0, 0.343, 9.683], [-7.261, 0.343, 9.683], [-5.446, 3.574, 9.684], [-12.707, 3.574, 9.684], [-3.631, 0.343, 9.683], [-10.892, 0.343, 9.683], [-5.657, 1.312, 9.907], [-12.911, 1.286, 9.873], [-1.611, 0.821, 10.585], [-8.867, 0.797, 10.59], [-6.874, 5.172, 10.51], [-14.136, 5.15, 10.569], [-4.114, 4.99, 10.915], [-11.353, 4.95, 10.953], [-1.411, 3.312, 11.562], [-8.688, 3.388, 11.584], [-5.849, 3.216, 11.963], [-13.202, 3.069, 11.796], [-3.849, 1.144, 11.972], [-11.106, 1.064, 11.928], [-7.02, 0.664, 12.562], [-14.237, 0.433, 12.616], [-5.418, 1.571, 12.852], [-12.749, 1.498, 12.598], [-3.636, 4.845, 12.69], [-10.815, 4.563, 12.718], [-1.82, 1.448, 12.769], [-9.083, 1.492, 12.745], [-14.536, 4.675, 12.698], [-7.205, 4.878, 12.658], [-1.995, 5.703, 12.671], [-9.289, 5.692, 12.818], [-5.21, 5.416, 13.612], [-12.503, 4.536, 13.736], [-2.936, 3.465, 13.716], [-10.412, 2.905, 13.797], [-0.277, 2.689, 13.814], [-7.813, 3.224, 13.959], [-19.852, 5.619, 15.743], [-22.27, 7.171, 16.102], [-15.068, 5.754, 16.13], [-17.452, 7.233, 16.124], [-19.834, 8.8, 16.152], [-22.268, 4.028, 15.983], [-10.158, 5.798, 16.088], [-12.598, 7.326, 16.192], [-15.002, 8.886, 15.936], [-17.427, 3.939, 15.782], [-10.254, 8.874, 15.882], [-12.612, 4.27, 15.824], [-19.873, 4.045, 18.253], [-22.306, 5.655, 18.299], [-15.036, 4.059, 18.282], [-17.436, 5.624, 18.272], [-19.86, 7.247, 18.292], [-22.276, 8.906, 18.27], [-10.179, 4.068, 18.257], [-12.606, 5.683, 18.301], [-15.029, 7.3, 18.319], [-17.457, 8.904, 18.266], [-10.195, 7.309, 18.294], [-12.613, 8.967, 18.282], [-19.874, 5.674, 20.66], [-22.294, 7.289, 20.66], [-15.033, 5.674, 20.66], [-17.454, 7.289, 20.66], [-19.874, 8.905, 20.66], [-22.294, 4.058, 20.66], [-10.192, 5.674, 20.66], [-12.613, 7.289, 20.66], [-15.033, 8.905, 20.66], [-17.454, 4.058, 20.66], [-10.192, 8.905, 20.66], [-12.613, 4.058, 20.66], [-19.874, 4.058, 22.991], [-22.294, 5.674, 22.991], [-15.033, 4.058, 22.991], [-17.454, 5.674, 22.991], [-19.874, 7.289, 22.991], [-22.294, 8.905, 22.991], [-10.192, 4.058, 22.991], [-12.613, 5.674, 22.991], [-15.033, 7.289, 22.991], [-17.454, 8.905, 22.991], [-10.192, 7.289, 22.991], [-12.613, 8.905, 22.991]]}, "structure_relaxed_by_DFT": {"cell_angstrom": [[0.0, 6.462, 0.0], [-14.523, 0.0, 0.0], [0.0, 0.0, 28.491]], "elements": ["F", "F", "F", "F", "F", "F", "F", "F", "Li", "Li", "Li", "Li", "Y", "Y", "Y", "Y", "F", "F", "F", "F", "F", "F", "F", "F", "F", "F", "F", "F", "F", "F", "F", "F", "Li", "Li", "Li", "Li", "Y", "Y", "Y", "Y", "F", "F", "F", "F", "F", "F", "F", "F", "F", "F", "F", "F", "F", "F", "F", "F", "Li", "Li", "Li", "Li", "Y", "Y", "Y", "Y", "F", "F", "F", "F", "F", "F", "F", "F", "Ta", "Ta", "Ta", "Ta", "Ta", "Ta", "Ta", "Ta", "Ta", "Ta", "Ta", "Ta", "Ta", "Ta", "Ta", "Ta", "Ta", "Ta", "Ta", "Ta", "Ta", "Ta", "Ta", "Ta", "Ta", "Ta", "Ta", "Ta", "Ta", "Ta", "Ta", "Ta", "Ta", "Ta", "Ta", "Ta", "Ta", "Ta", "Ta", "Ta", "Ta", "Ta", "Ta", "Ta", "Ta", "Ta", "Ta", "Ta"], "positions_angstrom": [[-1.198, 0.809, 5.5], [-8.459, 0.809, 5.5], [-5.635, 1.029, 5.938], [-12.896, 1.029, 5.938], [-3.721, 5.167, 5.834], [-10.982, 5.167, 5.834], [-7.106, 4.51, 6.214], [-14.367, 4.51, 6.214], [-5.363, 5.692, 6.499], [-12.624, 5.692, 6.499], [-3.734, 2.269, 6.659], [-10.995, 2.269, 6.659], [-1.832, 5.529, 6.69], [-9.093, 5.529, 6.69], [-14.495, 2.245, 6.705], [-7.234, 2.245, 6.705], [-2.033, 3.228, 6.669], [-9.295, 3.228, 6.669], [-5.236, 2.961, 7.533], [-12.498, 2.961, 7.533], [-3.098, 0.779, 7.56], [-10.359, 0.779, 7.56], [-0.351, 0.409, 7.892], [-7.612, 0.409, 7.892], [-5.026, 5.452, 8.483], [-12.287, 5.452, 8.483], [-2.23, 5.169, 8.842], [-9.491, 5.169, 8.842], [-0.229, 3.07, 8.804], [-7.491, 3.07, 8.804], [-3.422, 2.619, 9.544], [-10.683, 2.619, 9.544], [-1.815, 3.574, 9.684], [-9.077, 3.574, 9.684], [0.0, 0.343, 9.683], [-7.261, 0.343, 9.683], [-5.446, 3.574, 9.684], [-12.707, 3.574, 9.684], [-3.631, 0.343, 9.683], [-10.892, 0.343, 9.683], [-5.658, 1.312, 9.842], [-12.908, 1.292, 9.798], [-1.618, 0.849, 10.508], [-8.874, 0.814, 10.522], [-6.865, 5.17, 10.501], [-14.134, 5.147, 10.52], [-4.104, 4.98, 10.878], [-11.352, 4.951, 10.918], [-1.394, 3.314, 11.516], [-8.65, 3.343, 11.546], [-5.836, 3.195, 11.903], [-13.196, 3.072, 11.757], [-3.855, 1.122, 11.898], [-11.122, 1.082, 11.872], [-7.035, 0.631, 12.506], [-14.249, 0.458, 12.514], [-5.434, 1.552, 12.782], [-12.757, 1.538, 12.655], [-3.634, 4.874, 12.662], [-10.838, 4.562, 12.704], [-1.823, 1.467, 12.733], [-9.091, 1.461, 12.713], [-14.546, 4.697, 12.679], [-7.222, 4.835, 12.664], [-2.0, 5.724, 12.563], [-9.296, 5.665, 12.681], [-5.209, 5.378, 13.558], [-12.504, 4.531, 13.665], [-2.916, 3.481, 13.64], [-10.36, 2.966, 13.708], [-0.253, 2.695, 13.742], [-7.708, 3.094, 13.92], [-19.842, 5.6, 15.726], [-22.278, 7.147, 16.033], [-15.069, 5.688, 16.09], [-17.433, 7.218, 16.052], [-19.813, 8.809, 16.119], [-22.271, 4.038, 15.957], [-10.156, 5.769, 16.009], [-12.606, 7.346, 16.121], [-15.026, 8.908, 15.879], [-17.414, 3.931, 15.724], [-10.274, 8.905, 15.825], [-12.628, 4.276, 15.776], [-19.86, 4.037, 18.197], [-22.282, 5.643, 18.242], [-15.029, 4.036, 18.235], [-17.435, 5.614, 18.211], [-19.857, 7.23, 18.23], [-22.278, 8.894, 18.194], [-10.179, 4.069, 18.191], [-12.605, 5.689, 18.229], [-15.026, 7.306, 18.245], [-17.44, 8.887, 18.2], [-10.177, 7.309, 18.218], [-12.6, 8.958, 18.211], [-19.862, 5.665, 20.528], [-22.283, 7.28, 20.528], [-15.022, 5.665, 20.528], [-17.442, 7.28, 20.528], [-19.862, 8.896, 20.528], [-22.283, 4.049, 20.528], [-10.181, 5.665, 20.528], [-12.601, 7.28, 20.528], [-15.022, 8.896, 20.528], [-17.442, 4.049, 20.528], [-10.181, 8.896, 20.528], [-12.601, 4.049, 20.528], [-19.862, 4.049, 22.858], [-22.283, 5.665, 22.858], [-15.022, 4.049, 22.858], [-17.442, 5.665, 22.858], [-19.862, 7.281, 22.858], [-22.283, 8.896, 22.858], [-10.181, 4.049, 22.858], [-12.601, 5.665, 22.858], [-15.022, 7.281, 22.858], [-17.442, 8.896, 22.858], [-10.181, 7.281, 22.858], [-12.601, 8.896, 22.858]]}, "run_times": ["search of a film's placings with PET-MAD (120 atoms): 86 s on 16 vCPUs (AMD EPYC).", "r²SCAN+rVV10 relaxation of a slab, 5 runs (48 to 120 atoms): 34 to 317 s each on 16 vCPUs (AMD EPYC, Intel Xeon).", "r²SCAN+rVV10 levels of a slab (120 atoms): 62 s on 16 vCPUs (AMD EPYC)."]}